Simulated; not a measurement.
{"formula": "NaAm5Se8", "space_group": "I-4", "property": "electric field gradients and quadrupole couplings", "method": {"name": "r²SCAN+rVV10", "program": "dft", "known_error": "In our tests on 74 crystals, none a known magnet or with a U, 83 quadrupole couplings lay typically 10% from the measured ones, but small ones can be far off, and in four salts with nearly degenerate d orbitals Fe's Mössbauer splittings were mostly 1.6 to 3 times too large."}, "notes": ["The gradients are for atoms at rest. Vzz is the tensor's principal value of largest size. A coupling is the size of eQVzz/h, for the isotope's tabulated quadrupole moment Q (Stone, IAEA, INDC(NDS)-0833, 2021). A site's number counts its element's sites in the structure's order.", "Spin–orbit coupling is left out, which can move the gradients at and beside Am. In our tests it moved some heavy elements' by next to nothing, and Bi's in Bi₂Se₃ by over half.", "The gradients are those of the magnetic state, whose order, uneven filling of the orbitals or slight distortion can give a site a gradient or an asymmetry that the structure's symmetry forbids. Where it makes a site's atoms differ, the largest is given. An NQR line leaves out the hyperfine field of that order, which would split it.", "The remaining notes are on the crystal's structure and ground state.", "Nearly all the compounds of Am from which the hull is built are copies of like elements' compounds, so a missing competing phase is likelier than usual.", "A partly filled 5f shell has several states in r²SCAN, and a calculation can end in one that is up to 0.1 eV per atom above the lowest, with another gap and another ranking of the magnetic orders. In our tests against measurement, r²SCAN bound trivalent americium too weakly, by about 0.8 eV for each Am atom, and tetravalent by 0.4. So it can make americium divalent where it really isn't.", "The ground state's moments on americium are the spins alone, without the orbital moments that spin–orbit coupling brings. In trivalent americium, the usual kind, the orbital moment cancels the spin, so americium may really have no moment.", "r²SCAN puts the filled 5f levels of americium too high and the empty ones too low, which can close a gap, and then makes its magnetic order unreliable.", "r²SCAN+rVV10 can give a metal moments that are too large, or that the real one lacks, and can choose the wrong order."], "caution": "Some of these results are doubtful; see the notes after them.", "structure": {"cell": {"a": 8.774, "c": 8.818}, "sites": [["Na", "2a", 0, 0, 0], ["Am", "2c", 0, 0.5, 0.25], ["Am", "8g", 0.1269, 0.2519, 0.6283], ["Se", "8g", 0.0752, 0.1796, 0.3092], ["Se", "8g", 0.0738, 0.3263, 0.9492]], "relaxed_in": "r²SCAN+rVV10", "starting_structure": "a guess, made by putting other elements into another crystal's structure, with its cell estimated from like compounds, by learned potentials and a fit to DFT's volumes"}, "values": {"sites": {"Na": {"Vzz_1e21_V_per_m2": 0.54, "asymmetry": 0.0, "Vzz_axis": "along c", "isotope": "23Na", "quadrupole_coupling_size_MHz": 1.36, "highest_NQR_line_MHz": 0.681}, "Am1": {"Vzz_1e21_V_per_m2": null}, "Am2": {"Vzz_1e21_V_per_m2": null}, "Se1": {"Vzz_1e21_V_per_m2": -2.36, "asymmetry": 0.89}, "Se2": {"Vzz_1e21_V_per_m2": -1.85, "asymmetry": 0.81}}}, "ground_state": {"method": "r²SCAN+rVV10", "program": "dft", "energy_above_hull_meV_per_atom": 25, "magnetic_order": "ferromagnetic"}, "notes_on_the_results": {"notes": ["In 10²¹ V/m², Vzz comes out as +11.8 (asymmetry 0.00) at Am1 and +15.1 (asymmetry 0.29) at Am2. That isn't given as a value, since the f shell may be partly filled, and this calculation can't be relied on for which of its orbitals are filled.", "At Se1 and Se2, a coarser mesh of k-points may change the gradient by up to a quarter, or by 0.04 × 10²¹ V/m² where it is small.", "Where the asymmetry is near 1, Vzz's sign and axis say little."]}, "run_times": {"this_property": ["r²SCAN+rVV10 single point with electric field gradients, 2 runs (14 atoms, spin-polarised): 2.9 min (256 k-points) and 4.6 min (500 k-points) on 16 vCPUs (Intel Xeon)."]}}